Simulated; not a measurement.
{"formula": "Pb2FeO5", "space_group": "Cmcm", "property": "relaxed structure and formation energy", "method": {"name": "r²SCAN+U (U = 2.5 eV on Fe)", "program": "dft", "known_error": "On oxides and halides with a U in our tests, it missed measured formation enthalpies by 0.03 eV per atom and volumes by 1% on average. Its competing phases and elements may have used any of our builds. Put on one zero, their energies agreed within 0.13 meV per atom in nine of ten, but about one magnetic run in fifty ended in another state."}, "notes": ["A learned potential took the relaxation's first steps, and DFT finished it. No distortion of lower symmetry was looked for, except any that an order of spins or orbitals brings, so the crystal may be unstable against one.", "The values with spin–orbit coupling rest on a further run, with no atom moved and the spins started along c. All the others leave it out. In our tests on four compounds of Pb, formation energies lay 0.12 eV per atom below measured enthalpies on average without the coupling, and 0.03 below with it.", "The hull is built from a list of measured and predicted phases of these elements, in the same method. Most of those were relaxed by a learned potential and then loosely by DFT, which in a few left the potential's cell as it was.", "The energies of the metals with a U, and of O₂, F₂ and Cl₂, each have a shift that is fitted to measured formation enthalpies.", "The states at the Fermi level are averaged over about 0.1 eV.", "A label such as O1 counts that element's sites, in the structure's order.", "The formation energy is relative to fcc Pb, Fe's fitted energy and O₂'s fitted energy.", "Our list of phases has no other structure of this formula, so none was compared.", "r²SCAN+U can choose the wrong magnetic order, or give one to a crystal that really has none."], "caution": "Some of these results are doubtful; see the notes after them.", "values": {"formation_energy_eV_per_atom": -1.174, "energy_above_hull_meV_per_atom": 130, "band_gap_eV": 0.0, "states_at_fermi_level_per_eV_per_atom": 0.27, "unenhanced_sommerfeld_coefficient_mJ_per_K2_per_mol_of_atoms": 0.64, "density_g_per_cm3": 7.64, "volume_Å3_per_atom": 14.94, "magnetic_order": "antiferromagnetic", "kind_of_order_is_decided_in_this_method": true, "net_moment_μB_per_formula_unit": 0.0, "formation_energy_with_spin_orbit_eV_per_atom": -1.109, "band_gap_with_spin_orbit_eV": 0.0, "states_at_fermi_level_with_spin_orbit_per_eV_per_atom": 0.27, "dimensions_of_bonding": 3, "is_polar": false, "nearest_neighbours_Å": {"Fe–O": 1.94, "Pb–O": 2.18}, "neighbours": {"Pb": "6 O at 2.18 to 2.48 Å", "Fe": "6 O (2 at 1.94, 2 at 2.12 and 2 at 2.17 Å) [FeO₆ octahedron, uneven bonds, angles 80 to 104°]", "O1": "2 Fe at 2.17 Å and 2 Pb at 2.30 Å", "O2": "1 Fe at 1.94 Å and 2 Pb at 2.18 and 2.21 Å", "O3": "1 Fe at 2.12 Å and 3 Pb (2 at 2.19 and 1 at 2.48 Å)"}, "shortest_distances_of_other_pairs_Å": {"Pb–Pb": 3.4, "Pb–Fe": 3.41}, "lowest_mixture_of_other_formulas": [{"formula": "PbO2", "space_group": "P4_2/mnm", "share_of_atoms": 0.469, "formation_energy_eV_per_atom": -1.063, "structure_is_from": "the Materials Project"}, {"formula": "Fe2O3", "space_group": "R-3c", "share_of_atoms": 0.312, "formation_energy_eV_per_atom": -1.703, "structure_is_from": "the Materials Project"}, {"formula": "Pb3O4", "space_group": "P4_2/mbc", "share_of_atoms": 0.219, "formation_energy_eV_per_atom": -1.251, "structure_is_from": "the Materials Project"}], "energy_above_that_mixture_meV_per_atom": 130}, "structure": {"cell": {"a": 4.155, "b": 10.95, "c": 10.508}, "sites": [["Pb", "8f", 0, 0.1379, 0.074], ["Fe", "4c", 0, 0.8188, 0.25], ["O", "4c", 0, 0.2624, 0.25], ["O", "8f", 0, 0.0566, 0.6188], ["O", "8f", 0, 0.3001, 0.5904]], "relaxed_in": "r²SCAN+U (U = 2.5 eV on Fe)", "before_relaxation": {"source": "a calculated one from the Open Quantum Materials Database", "space_group": "Cmcm", "cell": {"a": 4.156, "b": 10.959, "c": 10.476}, "sites": [["Pb", "8f", 0, 0.1375, 0.074], ["Fe", "4c", 0, 0.8187, 0.25], ["O", "4c", 0, 0.2635, 0.25], ["O", "8f", 0, 0.0565, 0.6204], ["O", "8f", 0, 0.2996, 0.5899]]}}, "notes_on_the_results": {"notes": ["Through its 6 O, Pb shares edges with 3 Pb and 3 Fe, and corners with 3 Pb (Pb–O–Pb 107 to 143°) and 1 Fe. Through its 6 O, Fe shares edges with 6 Pb, and corners with 2 Pb and 2 Fe (Fe–O–Fe 147°).", "The relaxed crystal is itself among the listed phases, one from OQMD.", "Occupations of the d shells' natural orbitals, out of 1 for each spin, with U = 2.5 eV on Fe: Fe, majority 1.00, 0.99 × 3, 0.98 and minority 0.26, 0.23, 0.12, 0.11, 0.09.", "The electrons with a U may settle in several states, and this is the lowest that a search found in this cell.", "It has no gap, as the valence and conduction bands overlap, by at least 0.35 eV.", "With spin–orbit coupling it has no gap, as the valence and conduction bands overlap by at least 0.34 eV. Without it there is none, as they overlap by at least 0.35 eV. The two overlaps come from different k-points, so a change in them needn't all be the coupling's.", "The crystal comes out as a metal with its U, which suits insulators: a U favours moments, and an order of charges or orbitals that would open a gap can be missed."]}, "run_times": {"relaxation_and_ground_state": ["The learned potential PET-OMat, first guess at the structure, which DFT may not use (16 atoms): 9 s on 4 vCPUs (Intel Xeon).", "r²SCAN+U single point, 9 runs: from 18 s (16 atoms, 48 k-points, spin-polarised) to 39 s (32 atoms, 12 k-points, spin-polarised, light settings) on 4 vCPUs (Intel Xeon), summing to 4.5 min.", "r²SCAN+U single point, 10 runs (spin-polarised): from 8 s (32 atoms, 40 k-points, light settings) to 2.5 min (32 atoms, 216 k-points) on 16 vCPUs, summing to 5.2 min.", "r²SCAN+U search for the lowest filling of the orbitals, 2 runs (spin-polarised, light settings): 38 s (32 atoms, 6 k-points) and 47 s (16 atoms, 12 k-points) on 4 vCPUs (Intel Xeon).", "r²SCAN+U relaxation, 2 runs (spin-polarised): 17 s (16 atoms, 180 k-points, 6 steps) and 30 s (32 atoms, 90 k-points, 5 steps) on 16 vCPUs (AMD EPYC).", "r²SCAN+U single point with band energies, 3 runs (32 atoms, 216 k-points, spin-polarised): from 79 s (bands at 45 k-points) to 3.6 min (bands at 160 k-points) on 16 vCPUs (Intel Xeon), summing to 6.4 min.", "r²SCAN+U single point with density of states (32 atoms, 40 k-points, 320-point k-mesh for the density of states, spin-polarised): 34 s on 16 vCPUs (AMD EPYC).", "r²SCAN+U+SOC single point with density of states (32 atoms, 40 k-points, 320-point k-mesh for the density of states): 5.9 min on 16 vCPUs (Intel Xeon).", "r²SCAN+U+SOC single point with band energies (32 atoms, 40 k-points, bands at 16 k-points): 2.1 min on 16 vCPUs (Intel Xeon).", "Together these used 6.0 vCPU-hours."]}}